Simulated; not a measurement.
{"formula": "GeO2", "space_group": "Pbcn", "property": "point defect", "of": {"defect": "S on O's site"}, "method": {"name": "r²SCAN supercell at one k-point, searched from several starting structures in PBEsol, relaxed in VASP, given its energies by single points in our DFT code, corrected for its size, and set against HSE06's band edges", "program": "VASP 6.6.1 for the supercells' structures, with our DFT code for their energies, our DFT code for the band edges and the permittivity, and pydefect 0.10.1 for the correction", "known_error": "This sort of defect wasn't checked systematically, but donors' levels deeper than 0.1 eV were 0.4 eV from measured ones on average, and anion vacancies' 0.6 eV; formation energies were 0.5 eV off for Schottky and Frenkel pairs, nearly all in halides, and a like calculation of neutral oxygen vacancies was 0.8 eV off. All those tests but the oxygen vacancies' had VASP's energies for the supercells, and not our DFT code's. The cells weren't relaxed again in our DFT code, which would usually change the energies only slightly. A capture's relaxation and emission peak are more sensitive to that."}, "notes": ["Charges from +4 to −2 were calculated, in a supercell of 96 atoms whose images lie 10.1 Å apart. There, at one mean-value k-point, away from Γ, VASP relaxed 19 defect structures with PBEsol, and then, with r²SCAN, the best at each charge that the defect held. A relaxation stops, often at its first step in the second functional, once it is predicted to gain under 4 meV more in the first or 8 meV in the second, and that gain is counted. One that runs out of steps may have up to 50 meV left. The size correction (after Kumagai and Oba) uses a static permittivity of 12.0 to 13.7 by axis.", "The remaining notes are on the crystal's structure and ground state.", "The gap in r²SCAN is typically 20 to 30% too narrow, by our tests."], "structure": {"cell": {"a": 4.31, "b": 5.326, "c": 4.771}, "sites": [["Ge", "4c", 0, 0.1578, 0.25], ["O", "8d", 0.2319, 0.1133, 0.5794]], "relaxed_in": "r²SCAN", "starting_structure": "a calculated one from the Materials Project"}, "values": {"host_band_gap_eV": 3.98, "stable_charges": null, "transition_levels": [{"charges": "+3/+2", "above_valence_band_eV": null, "below_conduction_band_eV": null}, {"charges": "+2/0", "above_valence_band_eV": 2.13, "below_conduction_band_eV": 1.85}], "formation_energy_with_fermi_level_at_valence_band_top_eV": {"+4": null, "+3": -1.07, "+2": -0.61, "+1": 1.56, "0": 3.64}, "formation_energy_with_fermi_level_in_mid_gap_eV": 3.36, "growth_for_these_energies": {"favours_the_defect": "most", "chemical_potentials_from_elements_at_0_K_eV": {"S": 0.0, "O": -2.07}, "in_equilibrium_with": ["solid GeS₂ from the Materials Project"]}, "unpaired_electrons": {"+3": 1, "+2": 0, "0": 0}, "capture_of_a_carrier": {"charge_before": 0, "captures": "hole", "zero_phonon_line_eV": 2.08, "relaxation_energy_eV": null, "mean_phonon_energy_meV": null, "huang_rhys_factor": null, "classical_barrier_to_nonradiative_capture_eV": null, "emission_peak_if_radiative_eV": null, "emission_width_at_300_K_eV": null}}, "ground_state": {"method": "r²SCAN", "program": "our DFT code", "energy_above_hull_meV_per_atom": 36, "magnetic_order": "none"}, "notes_on_the_results": {"notes": ["Aligned by the mean electrostatic potential, HSE06's valence-band top lies 0.88 eV below r²SCAN's, and its conduction-band bottom 0.31 eV above r²SCAN's, whose gap is 2.79 eV with the supercell's settings. Unless it is said below, a deep level stays put while those edges move, so its depth changes by that edge's shift.", "The formation energies and levels are from single points in our DFT code with r²SCAN, at the same k-point, on the structures that VASP relaxed: the perfect cell's and the defect's at charges of +4, +3, +2, +1 and 0. The elements' energies are our DFT code's too, as the chemical potentials are. The structures, the spins, the orbitals that decide which states count and the relaxation that follows a capture are VASP's. So are r²SCAN's own gap and band edges above, and the energy by which the perfect crystal traps a carrier, which therefore compares only roughly with the energies here.", "The level (+2/0) takes more than one electron at once, but there the charge +1 lies 0.05 eV higher, so near that a negative U isn't shown.", "At a charge of 0, it has 3 Ge at 2.11 to 2.15 Å and 1 O at 2.57 Å, where O had 3 Ge at 1.87 to 1.94 Å and 1 O at 2.71 Å, and lies 0.3 Å off the site. At a charge of +2, it has 1 O at 1.67 Å, where O had 3 Ge at 1.87 to 1.94 Å (of which 3 Ge are now 2.18 to 2.31 Å away), and lies 0.5 Å off the site. At a charge of +3, with one unpaired electron and 51% of the atoms' spin on one S and one O, it has 1 O at 1.62 Å, where O had 3 Ge at 1.87 to 1.94 Å (of which 3 Ge are now 2.19 to 2.41 Å away), and lies 0.6 Å off the site.", "At a charge of 0 the defect can capture a hole from the valence-band top, which frees 2.08 eV. The energy that the atoms then give to phonons is uncertain, since before they move the captured carrier may lie partly in a band, so it isn't given, and nor is what follows from it. Any error in HSE06's gap passes into these energies. This capture is at the level (+1/0), 2.08 eV above the valence-band top and 1.90 eV below the conduction-band bottom. That isn't among the levels above, since the state at a charge of +1 misses being stable by 0.05 eV where it comes nearest. In that state, with one unpaired electron and 79% of the atoms' spin on one S and one O, it has 3 Ge at 2.14 to 2.21 Å and 1 O at 2.32 Å, where O had 3 Ge at 1.87 to 1.94 Å, and lies 0.3 Å off the site. The hole is taken from its band's edge, though by this method it first traps itself in this crystal, by 0.62 eV, which would lower the zero-phonon line by as much.", "O₂ is taken as no richer than at 1000 K and 1 bar, and all else is at 0 K. With the Fermi level near enough to the valence-band top its energy is below zero, so it would form until it had pushed the Fermi level back.", "At a charge of +4, where it isn't stable, the last carriers may be the band's own, which only so small a cell holds near the defect. The size correction reaches 2.9 eV, so the energy at a charge of +4 and +3 is less sure. By this method, the last hole at a charge of +3 is bound hardly more deeply, if at all, than one that traps itself in the perfect crystal, which gains 0.62 eV with its self-interaction avoided. So it may belong or pass to the host, and that charge may not be stable. An electron that might trap itself beside it wasn't sought. Only the nearest neighbours are listed, so longer bonds may be left out. HSE06 often makes so wide a gap too narrow, by a few tenths of an eV or, in the widest, by over 2 eV, so levels may lie further from one edge or both than is given, and one just inside the true gap may be missed. The edges' error also passes into the formation energies of charged states, and of those with a shallow or localised carrier.", "With two or more holes, this defect may have a lower structure than the search found, since the atoms around it can then bond or move in more ways than were tried. So the values that this is likeliest to change aren't given, and the others are for the structures that were found.", "The remaining notes are on the crystal's structure and ground state.", "The crystal lies 36 meV per atom above another structure of this formula, one from the Materials Project in space group P4_2/mnm."]}, "run_times": {"this_property": ["Our DFT code, r²SCAN single point, 7 runs: from 5 s (12 atoms, 96 k-points) to 1.7 min (96 atoms, 1 k-point, spin-polarised, charged cell) on 4 vCPUs, summing to 4.7 min.", "Our DFT code, HSE06 single point (12 atoms, 108 k-points): 21 s on 16 vCPUs (AMD EPYC).", "Our DFT code, r²SCAN single point with band energies (12 atoms, 216 k-points, bands at 4 k-points): 8 s on 4 vCPUs (AMD EPYC).", "Our DFT code, r²SCAN DFPT Γ-point phonons, permittivity and Born charges with their ground state (12 atoms, 150 k-points, further k-points of its own for the field's response): 25 s on 16 vCPUs (AMD EPYC).", "pydefect, finite-size charge corrections, 24 runs: 2 to 3 s each on 4 vCPUs (AMD EPYC), summing to 60 s.", "Its runs, timed or not, include those on the perfect crystal, and any on an element, but not those behind its hull of competing phases."]}}